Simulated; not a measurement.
{"material": "amorphous SiO₂/largely crystalline HfO₂ with an oxide layer of 75% Nb and 25% Ta", "family": "dipole layers between amorphous silica and largely crystalline hafnia", "design": {"dopant": "Ta", "codopant": "Nb", "share": 75}, "added_cations_1e14_per_cm2": {"Nb": 5.44, "Ta": 1.81}, "method": "Learned potentials made this structure. NEP89 quenched the two films, and PET-MAD relaxed them, and then, with every mass set to 25 u, melted the middle of the stack at 5000 K, held it at 3200 K for 4.5 ps, cooled it to 1400 K in 9 ps and then to 100 K, and relaxed it. r²SCAN at 500 eV (PAW, Γ point, dipole correction) then relaxed it for up to 12 steps, towards 0.12 eV/Å. Atoms tagged 0 stayed where the potentials put them, and those tagged 2 moved as one body. The undoped stacks' and crystalline oxides' values were calculated beforehand in the DFT code, with the same PAW files. A threshold shift is the vacuum step of a blank, which is the same stack with a layer of HfO₂, less this stack's.", "check_against_measurements": "This method missed its check: for six elements, differences between mean shifts were 0.32 V off, where 0.25 was allowed and predicting no change gives 0.44. That supports a large change's direction, and not its size. The other quantities are unchecked. No measured shift was compared for Nb.", "limits": "There is no silicon channel, gate metal or fixed charge, and the layer was put at the interface by hand. The potentials have no explicit long-range electrostatics. PET-MAD's energies favour large dipoles more than r²SCAN's do, so it probably exaggerates differences between layers. The slab's free faces can set its gap. The melt's height is fixed by an assumed volume for each oxide, which the added thickness mostly repeats.", "note": "This is one small glass. Its step scatters from glass to glass by 0.6 to 1.2 V, depending on the layer, so only the mean of many is a prediction. A state's shares are as the DFT code divides it among the atoms, and another division would give other shares.", "zero_of_the_shifts": "The blank only adds HfO₂ to HfO₂, which should shift nothing, yet its vacuum step lies 0.26 ± 0.05 V from that of the stack with no layer, for an unknown cause. So the zero of these shifts is unsure by about that much, and those from the blank were mostly more negative than the measured ones.", "threshold_shift_of_all_cells_V": {"mean": -0.292, "standard_error": 0.065, "cells": 128, "mean_from_the_stack_with_no_layer": -0.027}, "r2SCAN": {"vacuum_step_hafnia_less_silica_eV": -1.061, "slab_gap_eV": 2.801, "highest_filled_state_shares": {"O": 0.94, "Si": 0.0, "Hf": 0.05, "Nb": 0.0, "Ta": 0.0}, "lowest_empty_state_shares": {"O": 0.32, "Si": 0.0, "Hf": 0.03, "Nb": 0.64, "Ta": 0.01}, "threshold_shift_V": -0.205, "largest_force_left_eV_per_angstrom": 0.08, "dopants": {"Nb": {"effective_coordination_number": 4.73, "oxygen_bond_angstrom": 1.926, "share_of_its_oxygens_on_Si": 0.22, "share_of_its_oxygens_on_Hf": 0.61}, "Ta": {"effective_coordination_number": 5.27, "oxygen_bond_angstrom": 1.972, "share_of_its_oxygens_on_Si": 0.18, "share_of_its_oxygens_on_Hf": 0.82}}, "Si_O_Si_bridges": 42, "oxygens_on_one_Si": 12, "O_O_bonds": 0}, "structure_from_the_learned_potentials": {"cell_angstrom": [10.5, 10.5, 30.0], "elements": "O O Si O O O O O O Si Si O Si Si Si O O O Si O O O Si O O O Si Si O O Si O O O Si O Si O O Si O O O O O Si O Si O Si Si O O Si Si Si O O O O O Si O O O O Si Si O O O O Hf O O Hf Hf O O Hf O O O Hf O O O O O O O O O Hf O O O Hf Hf O O Hf O Hf O O Hf O Hf O Hf O O O Hf O Hf Hf O O O O O Hf Hf O Hf Hf Hf Hf O O O O O O Hf O O O O Hf O O Nb O O O O O Ta O O O O O O O Nb O O O Ta O O O Nb O Nb Nb O Nb", "tags": "0111101110000010111110111110000101101110001000100110001101101110110101012112212111112221121122221122211112222121211112222211211211111122112222221111111111111111111111111111", "positions_angstrom": [[4.499, 5.243, 8.162], [2.006, 2.827, 9.869], [6.286, 3.849, 13.411], [6.794, 0.081, 12.439], [3.046, 8.134, 11.828], [5.368, 9.921, 7.991], [6.652, 5.33, 12.779], [9.916, 10.321, 10.274], [9.278, 5.349, 10.964], [0.792, 3.009, 8.812], [7.914, 2.068, 6.538], [8.447, 5.785, 8.671], [2.76, 0.124, 5.797], [0.438, 2.083, 6.027], [7.884, 5.615, 10.136], [2.792, 8.955, 5.384], [10.206, 2.657, 16.327], [0.262, 7.707, 10.654], [0.169, 6.176, 11.289], [7.26, 6.956, 10.77], [1.677, 10.1, 11.327], [0.823, 3.657, 5.642], [4.151, 7.019, 11.903], [5.918, 1.107, 10.018], [10.209, 9.214, 12.72], [8.171, 1.689, 10.936], [2.456, 3.953, 10.922], [3.788, 9.513, 8.185], [1.086, 4.467, 8.093], [6.609, 2.054, 5.532], [2.963, 7.455, 6.215], [4.644, 6.557, 10.441], [4.731, 3.863, 5.907], [6.303, 2.68, 12.298], [4.973, 5.137, 9.714], [4.02, 1.155, 5.379], [3.323, 4.416, 13.549], [8.747, 0.804, 16.828], [5.494, 7.713, 12.618], [8.201, 5.135, 7.214], [9.337, 1.757, 5.784], [6.716, 5.608, 6.645], [10.404, 1.42, 12.262], [8.079, 3.522, 7.242], [2.84, 0.066, 7.416], [6.01, 0.874, 8.407], [6.537, 4.671, 9.934], [5.057, 2.26, 6.065], [9.622, 5.495, 6.444], [9.71, 1.382, 10.777], [6.705, 1.355, 11.432], [3.342, 8.028, 7.692], [1.396, 0.926, 5.337], [5.08, 5.308, 6.632], [3.237, 9.688, 11.342], [6.902, 6.887, 12.346], [7.493, 1.018, 7.728], [4.014, 4.142, 10.524], [4.767, 3.823, 13.951], [1.676, 6.366, 6.232], [1.456, 5.267, 10.846], [3.427, 9.27, 18.349], [10.053, 2.608, 9.758], [4.261, 6.503, 5.834], [3.632, 9.652, 9.778], [0.127, 6.417, 12.905], [0.707, 5.04, 6.581], [0.294, 9.273, 11.178], [0.707, 1.94, 7.609], [8.653, 1.634, 14.346], [5.08, 1.998, 7.678], [3.209, 8.048, 19.412], [9.039, 4.709, 23.124], [4.03, 2.789, 19.638], [3.899, 5.22, 18.836], [3.787, 2.122, 24.229], [7.287, 2.123, 24.231], [6.496, 2.387, 19.87], [5.536, 6.071, 24.604], [1.008, 7.754, 17.05], [0.194, 4.572, 19.186], [5.511, 0.025, 21.03], [9.038, 9.871, 20.98], [4.507, 7.916, 15.842], [0.283, 8.845, 22.848], [9.04, 3.267, 24.653], [3.787, 8.845, 22.845], [5.749, 7.418, 20.482], [9.06, 1.905, 20.517], [3.791, 6.123, 22.646], [0.923, 2.059, 18.602], [5.489, 6.014, 16.075], [7.281, 8.844, 22.846], [9.032, 9.957, 23.131], [7.285, 6.125, 22.646], [9.033, 0.823, 24.604], [2.038, 5.335, 20.847], [0.008, 6.094, 20.523], [5.535, 9.961, 23.134], [7.292, 3.594, 22.838], [2.036, 3.264, 24.647], [0.38, 1.187, 20.554], [5.514, 4.843, 20.915], [3.614, 4.937, 16.615], [8.947, 4.977, 21.048], [0.288, 6.125, 22.644], [5.54, 4.711, 23.123], [5.536, 0.826, 24.61], [0.284, 7.368, 24.234], [6.359, 8.461, 15.058], [3.786, 7.369, 24.234], [7.665, 9.899, 18.77], [9.031, 8.513, 24.658], [6.811, 5.235, 18.576], [7.671, 9.58, 16.401], [8.552, 6.519, 15.235], [7.15, 6.042, 20.518], [0.286, 2.122, 24.228], [2.035, 6.069, 24.6], [3.79, 3.593, 22.836], [2.035, 0.822, 24.601], [0.283, 0.874, 22.645], [7.565, 7.613, 17.417], [7.411, 0.754, 20.486], [7.282, 7.369, 24.235], [4.782, 3.455, 17.135], [0.284, 0.66, 17.228], [2.035, 9.956, 23.129], [3.7, 0.993, 20.623], [4.016, 6.521, 20.434], [2.056, 10.345, 21.061], [0.118, 10.271, 19.11], [0.321, 5.863, 16.61], [0.334, 7.476, 19.02], [3.793, 0.874, 22.647], [2.035, 8.512, 24.657], [2.266, 3.743, 19.497], [3.959, 9.275, 14.573], [7.283, 0.875, 22.648], [0.288, 3.594, 22.834], [5.532, 8.516, 24.663], [2.039, 4.708, 23.123], [9.036, 6.071, 24.602], [5.538, 3.269, 24.649], [5.641, 3.616, 18.796], [4.277, 10.424, 12.316], [4.76, 8.899, 17.454], [0.638, 8.04, 15.124], [2.495, 3.518, 12.485], [9.741, 9.025, 17.238], [5.623, 9.89, 13.837], [2.594, 4.611, 14.942], [3.623, 5.873, 12.882], [8.626, 4.466, 16.883], [1.948, 2.443, 20.961], [8.064, 7.682, 13.023], [3.713, 0.242, 18.841], [2.045, 3.981, 17.431], [7.371, 6.003, 16.601], [7.19, 3.712, 14.759], [8.875, 9.452, 14.785], [8.754, 7.35, 20.277], [9.238, 8.92, 19.247], [2.904, 6.905, 16.614], [0.709, 0.52, 15.198], [2.064, 9.468, 17.39], [9.696, 7.62, 14.049], [6.974, 2.617, 17.432], [9.943, 0.454, 13.876], [8.148, 2.615, 16.077], [6.356, 0.407, 15.236], [0.123, 4.234, 17.326]]}, "structure_after_r2SCAN": {"cell_angstrom": [10.5, 10.5, 30.0], "elements": "O O Si O O O O O O Si Si O Si Si Si O O O Si O O O Si O O O Si Si O O Si O O O Si O Si O O Si O O O O O Si O Si O Si Si O O Si Si Si O O O O O Si O O O O Si Si O O O O Hf O O Hf Hf O O Hf O O O Hf O O O O O O O O O Hf O O O Hf Hf O O Hf O Hf O O Hf O Hf O Hf O O O Hf O Hf Hf O O O O O Hf Hf O Hf Hf Hf Hf O O O O O O Hf O O O O Hf O O Nb O O O O O Ta O O O O O O O Nb O O O Ta O O O Nb O Nb Nb O Nb", "tags": "0111101110000010111110111110000101101110001000100110001101101110110101012112212111112221121122221122211112222121211112222211211211111122112222221111111111111111111111111111", "positions_angstrom": [[4.499, 5.243, 8.162], [1.935, 2.875, 9.94], [6.082, 4.0, 13.334], [6.612, 0.21, 12.448], [2.856, 8.223, 11.788], [5.368, 9.921, 7.991], [6.441, 5.476, 12.688], [9.676, 10.404, 10.317], [9.115, 5.432, 11.025], [0.792, 3.009, 8.812], [7.914, 2.068, 6.538], [8.447, 5.785, 8.671], [2.76, 0.124, 5.797], [0.438, 2.083, 6.027], [7.784, 5.702, 10.111], [2.792, 8.955, 5.384], [9.869, 2.86, 16.33], [0.06, 7.792, 10.674], [-0.002, 6.272, 11.333], [7.146, 7.074, 10.682], [1.506, 10.171, 11.179], [0.823, 3.657, 5.642], [3.986, 7.133, 11.875], [5.903, 1.142, 10.001], [10.076, 9.328, 12.746], [8.076, 1.899, 11.036], [2.313, 4.065, 10.959], [3.788, 9.513, 8.185], [1.086, 4.467, 8.093], [6.609, 2.054, 5.532], [2.963, 7.455, 6.215], [4.517, 6.648, 10.428], [4.731, 3.863, 5.907], [6.081, 2.812, 12.242], [4.869, 5.213, 9.734], [4.02, 1.155, 5.379], [3.14, 4.572, 13.572], [8.414, 0.995, 16.82], [5.33, 7.865, 12.548], [8.201, 5.135, 7.214], [9.337, 1.757, 5.784], [6.716, 5.608, 6.645], [10.3, 1.515, 12.267], [8.079, 3.522, 7.242], [2.84, 0.066, 7.416], [6.01, 0.874, 8.407], [6.437, 4.764, 9.94], [5.057, 2.26, 6.065], [9.622, 5.495, 6.444], [9.584, 1.486, 10.79], [6.596, 1.484, 11.44], [3.342, 8.028, 7.692], [1.396, 0.926, 5.337], [5.08, 5.308, 6.632], [3.066, 9.768, 11.29], [6.729, 7.028, 12.251], [7.493, 1.018, 7.728], [3.871, 4.265, 10.554], [4.585, 3.967, 13.924], [1.676, 6.366, 6.232], [1.281, 5.362, 10.865], [3.04, 9.498, 18.396], [9.996, 2.631, 9.71], [4.261, 6.503, 5.834], [3.587, 9.682, 9.767], [-0.076, 6.536, 12.949], [0.707, 5.04, 6.581], [0.102, 9.362, 11.182], [0.707, 1.94, 7.609], [8.436, 1.764, 14.32], [5.08, 1.998, 7.678], [2.794, 8.264, 19.441], [8.614, 4.964, 23.182], [3.641, 3.037, 19.723], [3.487, 5.461, 18.896], [3.362, 2.377, 24.288], [6.862, 2.378, 24.29], [6.119, 2.538, 19.8], [5.111, 6.326, 24.663], [0.664, 7.954, 17.103], [-0.184, 4.819, 19.241], [5.095, 0.268, 21.088], [8.655, 10.079, 21.022], [4.214, 8.128, 15.912], [-0.142, 9.1, 22.906], [8.615, 3.521, 24.712], [3.362, 9.099, 22.903], [5.327, 7.641, 20.511], [8.626, 2.108, 20.578], [3.366, 6.378, 22.704], [0.466, 2.328, 18.636], [5.172, 6.211, 16.153], [6.856, 9.098, 22.905], [8.607, 10.212, 23.189], [6.86, 6.379, 22.704], [8.608, 1.078, 24.662], [1.63, 5.565, 20.92], [-0.41, 6.32, 20.582], [5.11, 10.216, 23.192], [6.867, 3.849, 22.896], [1.611, 3.519, 24.706], [-0.048, 1.405, 20.603], [5.113, 5.082, 20.97], [3.247, 5.176, 16.695], [8.534, 5.214, 21.1], [-0.137, 6.38, 22.703], [5.115, 4.966, 23.181], [5.111, 1.081, 24.669], [-0.141, 7.623, 24.292], [6.095, 8.599, 15.11], [3.361, 7.624, 24.292], [7.311, 10.112, 18.779], [8.606, 8.767, 24.717], [6.444, 5.431, 18.636], [7.438, 9.739, 16.369], [8.26, 6.74, 15.274], [6.741, 6.286, 20.567], [-0.139, 2.376, 24.286], [1.61, 6.324, 24.659], [3.365, 3.848, 22.894], [1.61, 1.077, 24.659], [-0.142, 1.129, 22.703], [7.286, 7.788, 17.511], [7.005, 0.93, 20.515], [6.857, 7.623, 24.293], [4.395, 3.654, 17.204], [-0.06, 0.88, 17.253], [1.61, 10.211, 23.187], [3.288, 1.238, 20.682], [3.601, 6.747, 20.495], [1.633, 10.584, 21.118], [-0.269, 10.503, 19.136], [0.016, 6.041, 16.686], [-0.076, 7.698, 19.064], [3.368, 1.129, 22.705], [1.61, 8.766, 24.715], [1.868, 3.982, 19.566], [3.72, 9.411, 14.554], [6.858, 1.129, 22.706], [-0.137, 3.849, 22.892], [5.108, 8.77, 24.721], [1.614, 4.963, 23.181], [8.611, 6.326, 24.661], [5.113, 3.523, 24.707], [5.262, 3.83, 18.832], [4.059, 10.532, 12.293], [4.38, 9.148, 17.507], [0.35, 8.223, 15.174], [2.315, 3.654, 12.523], [9.403, 9.23, 17.248], [5.392, 10.007, 13.808], [2.398, 4.797, 14.955], [3.446, 6.01, 12.87], [8.294, 4.675, 16.916], [1.523, 2.67, 20.996], [7.869, 7.824, 12.968], [3.288, 0.472, 18.909], [1.696, 4.168, 17.477], [7.069, 6.21, 16.647], [7.012, 3.889, 14.66], [8.619, 9.608, 14.741], [8.35, 7.582, 20.341], [8.869, 9.132, 19.281], [2.577, 7.141, 16.641], [0.451, 0.717, 15.252], [1.689, 9.686, 17.429], [9.458, 7.753, 14.062], [6.626, 2.844, 17.345], [9.744, 0.602, 13.885], [7.835, 2.792, 16.041], [6.087, 0.568, 15.184], [-0.232, 4.404, 17.392]]}, "run_times": ["melt and quench of 2 cells with the learned potential PET-MAD, 64 runs (172 atoms): 2,526 to 6,703 s each on 4 vCPUs (AMD EPYC, Intel Xeon).", "r²SCAN relaxation, 128 runs (172 atoms): 105 to 1,336 s each on 16 vCPUs (AMD EPYC, Intel Xeon).", "HSE06 single point, 4 runs (172 atoms): 536 to 884 s each on 16 vCPUs (AMD EPYC)."]}